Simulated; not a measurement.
{"formula": "C4H13Na5O16P2", "space_group": "C2/c", "property": "Bader charges", "method": {"name": "r²SCAN+rVV10, with Bader's analysis of the density", "program": "our DFT code", "known_error": "In our tests on over 100 crystals, our DFT code's and VASP's mean charges of an element differed by 0.01 e in the median, and by about 0.3 e at most, in perchlorates, where our DFT code's match a calculation with all the electrons."}, "notes": ["Sites are numbered by element in the order of the structure's list, and are given only where an element's atoms differ by 0.05 e or more.", "A Bader charge is not an oxidation state: in a salt it's usually smaller, and in an alloy it also counts how the atoms share the space.", "Our own script averages the atoms' charges, and gives any maximum of the density on a bond between two like atoms of a non-metal or metalloid to those atoms.", "The remaining notes are on the crystal's structure and ground state.", "The gap in r²SCAN+rVV10 is typically 20 to 30% too narrow, by our tests."], "values": {"mean_charges_e": {"Na": 0.9, "H": 0.46, "C": 1.1, "P": 3.86, "O": -1.41}, "charges_of_unlike_sites_e": {"H1": 0.66, "H2": 0.62, "H3": 0.63, "H4": 0.08, "H5": 0.61, "H6": 0.63, "H7": 0.06, "C1": 0.46, "C2": 1.75, "O1": -1.53, "O2": -1.27, "O3": -1.3, "O4": -1.58, "O5": -1.59, "O6": -1.32, "O7": -1.3, "O8": -1.4}, "mean_basin_volumes_Å3": {"Na": 8.5, "H": 3.1, "C": 6.4, "P": 2.9, "O": 17.1}}, "structure": {"cell": {"a": 6.864, "b": 17.675, "c": 12.978, "beta": 97.39}, "sites": [["Na", "4e", 0, 0.3277, 0.25], ["Na", "8f", 0.1123, 0.1554, 0.8561], ["Na", "8f", 0.1874, 0.4854, 0.6022], ["H", "4a", 0, 0, 0], ["H", "8f", 0.0245, 0.3833, 0.4419], ["H", "8f", 0.0111, 0.2984, 0.0271], ["H", "8f", 0.1087, 0.1335, 0.1394], ["H", "8f", 0.1676, 0.2246, 0.5899], ["H", "8f", 0.1484, 0.186, 0.479], ["H", "8f", 0.1315, 0.3687, 0.8518], ["C", "8f", 0.2436, 0.1204, 0.191], ["C", "8f", 0.2447, 0.3273, 0.7145], ["P", "8f", 0.2124, 0.0283, 0.6489], ["O", "8f", 0.0034, 0.023, 0.5872], ["O", "8f", 0.0736, 0.2096, 0.5301], ["O", "8f", 0.0633, 0.3399, 0.0725], ["O", "8f", 0.1336, 0.4748, 0.4245], ["O", "8f", 0.2248, 0.0935, 0.7237], ["O", "8f", 0.2338, 0.2574, 0.732], ["O", "8f", 0.2481, 0.3567, 0.6265], ["O", "8f", 0.2425, 0.0441, 0.2251]], "relaxed_in": "r²SCAN+rVV10", "starting_structure": "a measured one from the Crystallography Open Database"}, "ground_state": {"method": "r²SCAN+rVV10", "program": "our DFT code", "energy_above_hull_meV_per_atom": 75, "magnetic_order": "none"}, "run_times": {"this_property": ["Our DFT code, r²SCAN+rVV10 single point with Bader charges (80 atoms, 75 k-points): 68 s on 16 vCPUs (AMD EPYC)."]}}